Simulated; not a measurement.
{"formula": "BaPu(PO4)2", "space_group": "C2/m", "property": "electric field gradients and quadrupole couplings", "method": {"name": "r²SCAN+U (U = 1 eV on Pu)", "program": "dft", "known_error": "In our tests on 74 crystals, none a known magnet or with a U, 83 quadrupole couplings lay typically 10% from the measured ones, but small ones can be far off, and in four salts with nearly degenerate d orbitals Fe's Mössbauer splittings were mostly 1.6 to 3 times too large."}, "notes": ["The gradients are for atoms at rest. Vzz is the tensor's principal value of largest size. A coupling is the size of eQVzz/h, for the isotope's tabulated quadrupole moment Q (Stone, IAEA, INDC(NDS)-0833, 2021). A site's number counts its element's sites in the structure's order.", "Spin–orbit coupling is left out, which can move the gradients at and beside Pu. In our tests it moved some heavy elements' by next to nothing, and Bi's in Bi₂Se₃ by over half.", "The gradients are those of the magnetic state, whose order, uneven filling of the orbitals or slight distortion can give a site a gradient or an asymmetry that the structure's symmetry forbids. Where it makes a site's atoms differ, the largest is given. An NQR line leaves out the hyperfine field of that order, which would split it.", "The remaining notes are on the crystal's structure and ground state.", "r²SCAN+U can choose the wrong magnetic order, or give one to a crystal that really has none."], "caution": "The crystal's structure or ground state is in some doubt; see the notes after the results.", "values": {"sites": {"Ba": {"Vzz_1e21_V_per_m2": -13.9, "asymmetry": 0.04, "isotope": "137Ba", "quadrupole_coupling_size_MHz": 79.2, "highest_NQR_line_MHz": 39.6}, "Pu": {"Vzz_1e21_V_per_m2": null}, "P": {"Vzz_1e21_V_per_m2": -2.89, "asymmetry": 0.23}, "O1": {"Vzz_1e21_V_per_m2": 8.54, "asymmetry": 0.37, "Vzz_axis": "towards a neighbouring P", "isotope": "17O", "quadrupole_coupling_size_MHz": 5.29, "highest_NQR_line_MHz": 1.55}, "O2": {"Vzz_1e21_V_per_m2": 7.64, "asymmetry": 0.08, "Vzz_axis": "towards a neighbouring P", "isotope": "17O", "quadrupole_coupling_size_MHz": 4.73, "highest_NQR_line_MHz": 1.42}, "O3": {"Vzz_1e21_V_per_m2": 8.37, "asymmetry": 0.16, "Vzz_axis": "towards a neighbouring P", "isotope": "17O", "quadrupole_coupling_size_MHz": 5.18, "highest_NQR_line_MHz": 1.55}}}, "structure": {"cell": {"a": 8.264, "b": 5.374, "c": 8.312, "beta": 93.25}, "sites": [["Ba", "2a", 0, 0, 0], ["Pu", "2c", 0, 0, 0.5], ["P", "4i", 0.3812, 0, 0.7292], ["O", "4i", 0.2579, 0, 0.582], ["O", "4i", 0.3107, 0, 0.8928], ["O", "8j", 0.0124, 0.2645, 0.289]], "relaxed_in": "r²SCAN+U (U = 1 eV on Pu)", "starting_structure": "a calculated one from the Open Quantum Materials Database"}, "ground_state": {"method": "r²SCAN+U", "program": "dft", "energy_above_hull_meV_per_atom": 55, "magnetic_order": "ferromagnetic", "kind_of_order_is_decided_in_this_method": false}, "notes_on_the_results": {"notes": ["In 10²¹ V/m², Vzz comes out as −80.7 (asymmetry 0.23) at Pu. That isn't given as a value, since the f shell may be partly filled, and this calculation can't be relied on for which of its orbitals are filled.", "By Löwdin's projections, O1's p orbital along the axis of Vzz holds 1.53 electrons, and the two across it 1.74 each on average; O2's p orbital along the axis of Vzz holds 1.56 electrons, and the two across it 1.76 each on average; O3's p orbital along the axis of Vzz holds 1.53 electrons, and the two across it 1.75 each on average. These counts move charge from anions to cations, so they compare only between sites with like neighbours, and to about 0.03 electron. In our tests such counts followed large changes of a gradient, but not always those of about 10%.", "The remaining notes are on the crystal's structure and ground state.", "The crystal lies 55 meV per atom above another structure of this formula, one built by analogy with a form of BaNpP₂O₈, in space group C2/c.", "The ground state's moments on plutonium are the spins alone, without the orbital moments that spin–orbit coupling brings. The real moments on plutonium, and their order, may be quite different, or they may vanish.", "The magnetic order is undecided, since the lowest states are too close to rank with confidence.", "The electrons with a U may settle in several states, and this is the lowest that a search found in this cell."]}, "run_times": {"this_property": ["r²SCAN+U single point with electric field gradients (12 atoms, 240 k-points, spin-polarised): 34 s on 16 vCPUs (Intel Xeon).", "r²SCAN+U single point (12 atoms, 240 k-points, spin-polarised): 23 s on 16 vCPUs (AMD EPYC).", "Together these used 15 vCPU-minutes."]}}